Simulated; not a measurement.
{"formula": "La4Cu3Bi8", "space_group": "P-4m2", "property": "barrier to an atom's migration", "of": {"atom": "La", "mechanism": "vacancy", "path": "the easiest"}, "method": {"name": "r²SCAN+rVV10 in a supercell, on paths from nudged elastic bands in the learned potential PET-MAD", "program": "The DFT code, with UPET 0.3.1 and ASE 3.30 for the paths", "known_error": ""}, "notes": ["The barrier is the least energy, above the lowest form of one isolated vacancy, at which the hops that were found join into an endless path. The energy to make the vacancy, its binding to other defects, and zero-point motion are left out.", "The supercell has 120 atoms and repeats every 12.9 Å, with the crystal's lattice held. The vacancy is neutral, since the crystal is a metal.", "The potential's own figures come from structures that the learned potential PET-MAD relaxed and DFT didn't. The potential was trained on r²SCAN.", "The limiting hop is that of DFT's path, and needn't be the one that sets the potential's own barrier.", "An element's sites are numbered in the order in which the structure lists them.", "The search follows a limited number of forms and hops, and can miss a lower path.", "Fixed settings of the search for hops, unless a run says otherwise: BFGS relaxes the defect's forms to 0.015 eV/Å or for 150 steps, whichever comes first. Each hop is first relaxed halfway along, in up to 5 of the roomiest ways past the atoms in between. Only hops that may bear on a barrier, and a few more, get a band, by one of those ways. Another way gets one only if its middle lies below that band's top, so a lower way can be missed. A band starts with 5 to 9 images between its ends, and has springs of 1 eV/Å² and the improved tangent. FIRE moves it to 0.3 eV/Å or for 25 steps, and then, with its top image climbing and looser limits for the others, to 0.04 eV/Å or for 80 steps. A band that passes a resting place is split there. A top image that hasn't settled is then moved on its own, by BFGS. A hop is given up if its ends relax to other places, if over 0.12 eV/Å is left on its top image, or if an atom jumps over 2.2 Å between images. In a larger cell BFGS relaxes each form and saddle to 0.01 eV/Å or for 110 steps, with a saddle kept from moving along its unstable mode, or along its band if none is found. It counts as lost there if its fastest atom's distance to one of its 4 nearest neighbours changes by over 0.3 Å. Any band still running 120 minutes into the search is stopped, and so is any relaxation at 180 minutes.", "Fixed settings of the denser bands in PET-MAD: up to 12 hops that still have no saddle, and may decide the easiest path or the barrier that was asked for, get such bands from two starts, and keep the lower. Those have 7 to 35 images between their ends, whatever number the run has set, and springs of 5 eV/Å². FIRE moves them whole for up to 250 steps, and only then do their top images climb, by BFGS. They are given up 220 minutes into the search, and in this potential the search's other two limits on time are 180 minutes longer than usual.", "Fixed settings of DFT's correction of a hop: it takes up to 10 quasi-Newton steps, which start from the potential's force constants and move no atom over 0.2 Å. They end once the next is predicted to change the energy by under 0.02 eV, or 0.06 after the last that is allowed, and that change is added. A saddle whose first forces reach 0.15 eV/Å (rms) is also tested by a step off it, if any step is left.", "The values leave out spin–orbit coupling."], "caution": "Some of these results are doubtful; see the notes after them.", "values": {"barrier_eV": 2.64, "path_crosses_the_crystal": "along a, or along a like direction in a separate row", "hops_calculated_in_DFT": [{"between": "La2 and La2", "length_Å": 4.57, "direction": "along a", "saddle_above_the_lowest_form_eV": 2.64}, {"between": "La1 and La1", "length_Å": 4.57, "direction": "along a", "saddle_above_the_lowest_form_eV": 2.75}, {"between": "La1 and La1", "length_Å": 4.57, "direction": "along a", "saddle_above_the_lowest_form_eV": 2.77}], "neighbours_of_the_moving_atom": {"at_the_limiting_saddle": "5 Bi at 3.11 to 3.57 Å and 4 Cu at 3.51 to 3.54 Å", "nearest_other_atom_there": "La at 4.49 Å", "nearest_Bi_there_had_they_not_moved": "2.29 to 3.70 Å", "nearest_Bi_when_it_is_on_its_lattice_site": "9 at 3.35 to 3.65 Å"}, "by_the_learned_potential_alone": {"barrier_without_size_correction_eV": 2.3, "energies_along_the_limiting_hop_without_size_correction_eV": [0.79, 1.01, 1.62, 2.24, 2.49, 2.52, 2.49, 2.2, 1.61, 1.02, 0.79], "limiting_hop_bows_by_Å": 0.8}}, "structure": {"cell": {"a": 4.566, "c": 20.041}, "sites": [["La", "2g", 0, 0.5, 0.1203], ["La", "2g", 0, 0.5, 0.6133], ["Cu", "1a", 0, 0, 0], ["Cu", "1b", 0.5, 0.5, 0], ["Cu", "1c", 0.5, 0.5, 0.5], ["Bi", "2e", 0, 0, 0.2519], ["Bi", "2f", 0.5, 0.5, 0.2533], ["Bi", "2g", 0, 0.5, 0.4311], ["Bi", "2g", 0, 0.5, 0.9243]], "relaxed_in": "r²SCAN+rVV10", "starting_structure": "a calculated one from the Alexandria database"}, "ground_state": {"method": "r²SCAN+rVV10", "program": "dft", "energy_above_hull_meV_per_atom": 13, "magnetic_order": "none"}, "notes_on_the_results": {"notes": ["In PET-MAD the perfect supercell is slightly unstable: relaxed from small random shifts, its atoms end up to 0.28 Å from their sites, and its energy falls by 0.5 meV per atom, or 0.06 eV in all. The hops are those of the distorted supercell, with one of each kind standing for the rest.", "As the potential relaxes it in this supercell, without DFT, the vacancy is lowest at La1. It is 0.74 eV higher at La2.", "The search found no way from La1 onto the endless path that is as low as the path itself, whose forms lie about 0.8 eV or more above that one. That difference is part of the barrier, which therefore suits vacancies that have had time to settle among their forms. One that is already on the path moves more easily. Only hops between La's own sites were tried, though in an alloy a path through another element's may be lower.", "The barrier isn't corrected for the strain between the defect and its periodic copies, which is often worth 0.1 eV. The potential's correction, from a cell of 240 atoms (18.3 Å), wasn't applied, since not every form and saddle could be followed into that cell. With the larger cell's energies, the potential's own barrier would go from 2.30 to 2.24 eV. No elastic band was run there, and its forms and saddles were only relaxed again, so one of them may have turned into another.", "On the potential's vacancy and saddle, r²SCAN+rVV10 found forces of 0.13 eV/Å (rms). Relaxing them in r²SCAN+rVV10 moved atoms by up to 0.10 Å. That took 2 steps for the vacancy and 2 steps for the saddle.", "Of 13 candidate hops, the potential has a finished band for 8. With no correction for the cell's size, it has the limiting hop's top at 2.52 eV. The lowest hops that this calculation left to the potential are one from La2 to La2, of 4.57 Å along a, with its top at 3.49 eV; one from La1 to La2, of 6.24 Å along ⟨221⟩, at 3.57 eV; one from La1 to La1, of 5.80 Å along ⟨221⟩, at 3.67 eV. Those with no finished band include one from La1 to La2, of 8.98 Å, whose roughly relaxed middle lies at 3.92 eV (though its saddle is probably over 4.21).", "By the potential alone, on structures that it relaxed and with its size corrections, joining hops into one network in the ab plane takes 0.06 eV more than its own easiest path. The network's highest saddle has no such correction, and can be 0.2 eV off, or more if it was lost in the larger cell by sliding towards a lower way.", "Joining hops into one network in all three directions takes 4.45 eV, by a calculation that rests partly on structures which only the potential relaxed.", "In the supercell the potential has 2.36 eV for the saddle that limits its own easiest path, and on the same structures, with no atom moved, a second potential, PET-OMat, has 2.56 eV."]}, "run_times": {"this_property": ["The learned potential PET-MAD, relaxations and nudged elastic bands for a vacancy's hops, then single points of the smaller cell in PET-OMat (119 atoms, at least 8 paths, minima and saddles relaxed again with 239 atoms): 3.0 h on 16 vCPUs (AMD EPYC).", "The learned potential PET-MAD, finite-difference Hessian to precondition DFT's steps, 4 runs (119 atoms): 63 s to 1.8 min each on 4 vCPUs, summing to 6.1 min.", "r²SCAN+rVV10 single point, 12 runs (119 atoms, 18 k-points): 5.5 to 11 min each on 16 vCPUs (Intel Xeon), summing to 86 min.", "Together these used 72 vCPU-hours."]}}